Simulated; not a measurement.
{"formula": "Ca3Ni4Al4", "space_group": "I-43m", "property": "Bader charges", "method": {"name": "r²SCAN, with Bader's analysis of the density", "program": "our DFT code", "known_error": "In our tests on over 100 crystals, our DFT code's and VASP's mean charges of an element differed by 0.01 e in the median, and by about 0.3 e at most, in perchlorates, where our DFT code's match a calculation with all the electrons."}, "notes": ["A Bader charge is not an oxidation state: in a salt it's usually smaller, and in an alloy it also counts how the atoms share the space.", "Our own script averages the atoms' charges, and gives any maximum of the density on a bond between two like atoms of a non-metal or metalloid to those atoms.", "Electrons between the atoms, as in an electride, count as an atom's unless the density has a maximum there."], "structure": {"cell": {"a": 7.368}, "sites": [["Ca", "6b", 0, 0.5, 0.5], ["Ni", "8c", 0.1227, 0.1227, 0.1227], ["Al", "8c", 0.3062, 0.3062, 0.3062]], "relaxed_in": "r²SCAN", "starting_structure": "a calculated one from the Alexandria database"}, "values": {"mean_charges_e": {"Ca": 1.33, "Ni": -1.92, "Al": 0.93}, "mean_basin_volumes_Å3": {"Ca": 14.3, "Ni": 24.2, "Al": 15.1}}, "ground_state": {"method": "r²SCAN", "program": "our DFT code", "energy_above_hull_meV_per_atom": 66, "magnetic_order": "none"}, "run_times": {"this_property": ["Our DFT code, r²SCAN single point with Bader charges (11 atoms, 8×8×8 k-mesh): 27 s on 4 vCPUs (AMD EPYC)."]}}